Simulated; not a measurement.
{"formula": "Lu5In3", "space_group": "P6_3/mcm", "property": "phonon-limited electrical resistivity", "method": {"name": "An attempt at harmonic phonons and their coupling to the electrons by linear response in r²SCAN, without spin–orbit coupling", "program": "dft", "known_error": "In our tests, several metals that have been made had an imaginary phonon in PBEsol, and of the 48 that didn't, three had one in r²SCAN."}, "notes": ["The remaining notes are on the crystal's structure and ground state.", "A real form can lie above another if it is made at high pressure or temperature. DFT can also misrank two forms, as r²SCAN puts rutile above anatase, and hcp Co above bcc."], "values": {"resistivity_300K_microohm_cm": null}, "structure": {"cell": {"a": 8.821, "c": 6.372}, "sites": [["Lu", "4d", "1/3", "2/3", 0], ["Lu", "6g", 0.2369, 0, 0.25], ["In", "6g", 0.599, 0, 0.25]], "relaxed_in": "r²SCAN", "starting_structure": "a calculated one from the Materials Project"}, "ground_state": {"method": "r²SCAN", "program": "dft", "energy_above_hull_meV_per_atom": 7, "magnetic_order": "none"}, "notes_on_the_results": {"notes": ["No value is given. In r²SCAN it has an imaginary harmonic phonon, of 3.6i meV at Γ. The crystal may distort, or be held by its atoms' own motion, or the functional may be wrong. A mode this small can also come from too few k-points. Over the two modes of that frequency, In has 60% of the atoms' mean square displacement and Lu 40%. That displacement is 60% along c and 40% in the plane of a and b. Of the mean square motion between In and its nearest neighbours (Lu), 2% is along the bonds and the rest across them.", "The remaining notes are on the crystal's structure and ground state.", "Another structure of this formula, one built by analogy with a form of Ho₅In₃, in space group I4/mcm, lies 6 meV per atom below the crystal."]}, "run_times": {"this_property": ["r²SCAN single point, 2 runs (16 atoms): 20 s (36 k-points) and 51 s (288 k-points) on 4 vCPUs (Intel Xeon).", "r²SCAN relaxation (16 atoms, 150 k-points, 2 steps): 6 s on 16 vCPUs (AMD EPYC).", "r²SCAN DFPT electron–phonon coupling with its ground state, Boltzmann resistivity and Eliashberg equations, stopped early after an imaginary phonon (16 atoms, 6×6×6 k-mesh, 2×2×2 q-mesh): 19 min on 60 vCPUs (Intel Xeon).", "Together these used 20 vCPU-hours."]}}